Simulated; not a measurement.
{"formula": "DyErAg2Te4", "space_group": "Cmm2", "property": "band gap", "method": {"name": "HSE06, without phonons or spin–orbit coupling, but for the values that name the coupling", "program": "our DFT code", "known_error": "In our tests on 80 compounds of Cu or Ag, HSE06 missed the measured gap by 0.35 eV on average, and was usually too narrow."}, "notes": ["HSE06's band edges were sought on its k-mesh, at points where the ground state's bands lie at or near their edges, and where its own levels pointed to a narrower gap. So a place that symmetry doesn't fix is usually taken from those bands, and is only rough.", "Real 4f levels can lie within the gap, and absorb light below it.", "Coordinates of k are in the reciprocal axes of the conventional cell.", "The remaining notes are on the crystal's structure and ground state.", "Dy and Er are calculated as trivalent, with their 4f electrons held in the core, so those moments and levels are left out. Their PAW files are pslibrary's, regenerated with an added f projector that was set by agreement with VASP.", "The ground state's values with spin–orbit coupling are our DFT code's without it, plus the changes that VASP finds in r²SCAN, since our DFT code can't add it with our PAW files that hold 4f electrons in the core."], "values": {"band_gap_eV": 1.41, "gap_type": "indirect", "valence_top_at": "Γ", "conduction_bottom_at": "near k = (0, 0, 0.06)", "least_direct_gap_eV": 1.45, "least_direct_gap_at": "near k = (0, 0, 0.03)", "band_gap_with_spin_orbit_eV": 1.34, "least_direct_gap_with_spin_orbit_eV": 1.38}, "structure": {"cell": {"a": 10.001, "b": 10.006, "c": 4.604}, "sites": [["Ag", "4c", 0.25, 0.25, 0], ["Dy", "2a", 0, 0, 0.1942], ["Er", "2b", 0, 0.5, 0.8024], ["Te", "4d", 0.2985, 0, 0.289], ["Te", "4e", 0, 0.204, 0.708]], "relaxed_in": "r²SCAN+rVV10", "starting_structure": "a calculated one from the Open Quantum Materials Database"}, "ground_state": {"method": "r²SCAN+rVV10", "program": "our DFT code", "energy_above_hull_meV_per_atom": 0, "band_gap_eV": 1.04, "band_gap_with_spin_orbit_eV": 0.98, "magnetic_order_without_4f_moments": "none"}, "notes_on_the_results": {"notes": ["At their nearest, the two edges' k-points lie 0.08 Å⁻¹ apart.", "The gap with spin–orbit coupling is HSE06's, less the 0.07 eV that the coupling takes from the gap in VASP's r²SCAN on this structure. That is only an estimate. The least direct gap with it is estimated in the same way. The coupling can't be added in our DFT code, since our PAW files with 4f electrons in the core are only scalar-relativistic."]}, "run_times": {"this_property": ["Our DFT code, HSE06 single point with band energies (8 atoms, 64 k-points, bands at 3 k-points): 2.7 min on 16 vCPUs (Intel Xeon)."]}}